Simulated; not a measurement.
{"series": "Permittivity and gap: rock-salt MgO, as a (hkl) film at +2% biaxial strain", "what_changes": "the film's plane", "about": "These values are gathered from the members' own records, and the series may have further members that aren't given here. A pair of members is compared in the methods that have both. The methods disagree on it if two put it in opposite orders, each by more than any stated margin, and it's otherwise too close to tell if one is within that margin. Signs are counted likewise. A percentage is null where the mean size is within the margin. Agreement between methods doesn't show that they're right.", "quantities": [{"quantity": "1000 over the static permittivity normal to the film", "methods_and_checks": ["DFT in VASP at 0 K, in small ordered cells, from structures that the learned potential PET-MAD proposed. Each functional has its own relaxations. Of the checks against measurements that bear on such cells, r²SCAN+rVV10 passed 2 and missed 1, as the members' records say. Measured films of about Mg₁₃Be₃O₁₆ have a permittivity of 18 (Lee and others), nearly twice MgO's, which this method misses: r²SCAN+rVV10 gives about 9.6, against MgO's 9.5."], "members": [{"member": "(001)", "r²SCAN+rVV10": 123.7, "PBEsol": 117.0, "LDA": 124.3}, {"member": "(111)", "r²SCAN+rVV10": 96.2, "PBEsol": 89.6, "LDA": 96.5}], "agreement": {"margin": 0.9, "all methods": {"on_each_member's_sign": {"agree": 2, "disagree": 0}, "on_each_pair's_order": {"agree": 1, "disagree": 0}}, "PBEsol against r²SCAN+rVV10": {"on_each_member's_sign": {"agree": 2, "disagree": 0}, "on_each_pair's_order": {"agree": 1, "disagree": 0}, "mean_difference": -6.65, "mean_absolute_difference_as_percent_of_the_mean_size": 6.0, "mean_absolute_difference_in_changes_between_members_as_percent_of_their_mean_size": 0.4}, "LDA against r²SCAN+rVV10": {"on_each_member's_sign": {"agree": 2, "disagree": 0}, "on_each_pair's_order": {"agree": 1, "disagree": 0}, "mean_difference": 0.45, "mean_absolute_difference_as_percent_of_the_mean_size": 0.4, "mean_absolute_difference_in_changes_between_members_as_percent_of_their_mean_size": 1.1}}}, {"quantity": "1000 over the mean static permittivity", "methods_and_checks": ["DFT in VASP at 0 K, in small ordered cells, from structures that the learned potential PET-MAD proposed. Each functional has its own relaxations. Of the checks against measurements that bear on such cells, r²SCAN+rVV10 passed 2 and missed 1, as the members' records say. Measured films of about Mg₁₃Be₃O₁₆ have a permittivity of 18 (Lee and others), nearly twice MgO's, which this method misses: r²SCAN+rVV10 gives about 9.6, against MgO's 9.5."], "members": [{"member": "(001)", "r²SCAN+rVV10": 93.5, "PBEsol": 86.9, "LDA": 93.8}, {"member": "(111)", "r²SCAN+rVV10": 95.5, "PBEsol": 88.8, "LDA": 96.0}], "agreement": {"margin": 0.7, "all methods": {"on_each_member's_sign": {"agree": 2, "disagree": 0}, "on_each_pair's_order": {"agree": 1, "disagree": 0}}, "PBEsol against r²SCAN+rVV10": {"on_each_member's_sign": {"agree": 2, "disagree": 0}, "on_each_pair's_order": {"agree": 1, "disagree": 0}, "mean_difference": -6.65, "mean_absolute_difference_as_percent_of_the_mean_size": 7.0, "mean_absolute_difference_in_changes_between_members_as_percent_of_their_mean_size": 5.0}, "LDA against r²SCAN+rVV10": {"on_each_member's_sign": {"agree": 2, "disagree": 0}, "on_each_pair's_order": {"agree": 1, "disagree": 0}, "mean_difference": 0.4, "mean_absolute_difference_as_percent_of_the_mean_size": 0.4, "mean_absolute_difference_in_changes_between_members_as_percent_of_their_mean_size": 10.0}}}, {"quantity": "the permittivity between fields of ±1 MV/cm normal to the film", "methods_and_checks": ["DFT in VASP at 0 K, in small ordered cells, from structures that the learned potential PET-MAD proposed. Each functional has its own relaxations. For such cells it has no check against measurements."], "members": [{"member": "(001)", "r²SCAN+rVV10": 8.1, "PBEsol": 8.54, "LDA": 8.05}, {"member": "(111)", "r²SCAN+rVV10": 10.4, "PBEsol": 11.2, "LDA": 10.4}], "agreement": {"margin": 0.3, "all methods": {"on_each_member's_sign": {"agree": 2, "disagree": 0}, "on_each_pair's_order": {"agree": 1, "disagree": 0}}, "PBEsol against r²SCAN+rVV10": {"on_each_member's_sign": {"agree": 2, "disagree": 0}, "on_each_pair's_order": {"agree": 1, "disagree": 0}, "mean_difference": 0.62, "mean_absolute_difference_as_percent_of_the_mean_size": 6.7, "mean_absolute_difference_in_changes_between_members_as_percent_of_their_mean_size": 15.7}, "LDA against r²SCAN+rVV10": {"on_each_member's_sign": {"agree": 2, "disagree": 0}, "on_each_pair's_order": {"agree": 1, "disagree": 0}, "mean_difference": -0.025, "mean_absolute_difference_as_percent_of_the_mean_size": 0.3, "mean_absolute_difference_in_changes_between_members_as_percent_of_their_mean_size": 2.2}}}, {"quantity": "the gap, in eV", "methods_and_checks": ["DFT in VASP at 0 K, in small ordered cells, from structures that the learned potential PET-MAD proposed. Each functional has its own relaxations, but for the hybrids and any G₀W₀, which are on the r²SCAN+rVV10 structures. Of the checks against measurements that bear on such cells, HSE06 passed 1 and missed none, as the members' records say."], "members": [{"member": "(001)", "r²SCAN+rVV10": 5.43, "PBEsol": 4.35, "LDA": 4.73, "HSE06": 6.32, "dielectric-dependent hybrid": 7.72}, {"member": "(111)", "r²SCAN+rVV10": 5.27, "PBEsol": 4.2, "LDA": 4.58, "HSE06": 6.18, "dielectric-dependent hybrid": 7.57, "G₀W₀": 7.27}], "agreement": {"margin": 0.02, "all methods": {"on_each_member's_sign": {"agree": 2, "disagree": 0}, "on_each_pair's_order": {"agree": 1, "disagree": 0}}, "PBEsol against r²SCAN+rVV10": {"on_each_member's_sign": {"agree": 2, "disagree": 0}, "on_each_pair's_order": {"agree": 1, "disagree": 0}, "mean_difference": -1.07, "mean_absolute_difference_as_percent_of_the_mean_size": 20.1, "mean_absolute_difference_in_changes_between_members_as_percent_of_their_mean_size": 6.3}, "LDA against r²SCAN+rVV10": {"on_each_member's_sign": {"agree": 2, "disagree": 0}, "on_each_pair's_order": {"agree": 1, "disagree": 0}, "mean_difference": -0.695, "mean_absolute_difference_as_percent_of_the_mean_size": 13.0, "mean_absolute_difference_in_changes_between_members_as_percent_of_their_mean_size": 6.2}, "HSE06 against r²SCAN+rVV10": {"on_each_member's_sign": {"agree": 2, "disagree": 0}, "on_each_pair's_order": {"agree": 1, "disagree": 0}, "mean_difference": 0.9, "mean_absolute_difference_as_percent_of_the_mean_size": 16.8, "mean_absolute_difference_in_changes_between_members_as_percent_of_their_mean_size": 12.5}, "dielectric-dependent hybrid against r²SCAN+rVV10": {"on_each_member's_sign": {"agree": 2, "disagree": 0}, "on_each_pair's_order": {"agree": 1, "disagree": 0}, "mean_difference": 2.3, "mean_absolute_difference_as_percent_of_the_mean_size": 42.9, "mean_absolute_difference_in_changes_between_members_as_percent_of_their_mean_size": 6.3}}}]}